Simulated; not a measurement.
{"formula": "Sr2Pt2In3Sn", "space_group": "Cm", "property": "orbital make-up of the electronic states", "method": {"name": "r²SCAN, with Löwdin's projections of the states", "program": "our DFT code", "known_error": "In our tests on 61 crystals, our DFT code and VASP agreed within 0.05 eV on a centre and 1 point on a share nine times in ten, but another choice of orbitals often changes a share by 10 to 60% of itself, and typically moves a centre by 0.1 eV, or by 0.3 for an early metal's d and 0.7 for a metal's p."}, "notes": ["Our DFT code projects the states on free atoms' orbitals, made orthogonal by Löwdin's method, and our own script averages over energy, so counts and shares are approximate.", "A shell's centre is the mean energy of the middle 80% of its filled states, over all its element's atoms, and its marks are the means around their 10% and 90% points. Its count includes its share of the bonds, so a formally empty shell has one too.", "Energies are from the Fermi level, and states are counted down to −12 eV, or −17 for In 5s, In 5p, Sn 5s and Sn 5p. A shell may have gaps between its marks, so its centre is a mean and needn't be a level. Weight in a distant band can pull a mark far out, and the centre too.", "Densities of states are of both spins, and are converged to about 5%, except beside narrow peaks and in dips. Those at the Fermi level are averaged over about 0.1 eV, so beside a steep edge they take in its tail.", "The rest of the states lies in shells that aren't named, such as most elements' outer s, or in no orbital, as between the atoms. Most metals' empty p shells aren't projected on, so their neighbours' counts and shares take in part of that weight.", "The empty d shell of Sr is projected on for the shares, and not for the counts.", "The d shell of Sr is wide enough to take in part of the neighbours' states, so its weight at the Fermi level can be too high.", "These states are calculated without spin–orbit coupling, which would split In 5p, Pt 5d and Sn 5p."], "values": {"filled_shells": {"Pt 5d": {"electrons_per_atom": 9.1, "centre_eV": -3.31, "lower_mark_eV": -4.6, "upper_mark_eV": -2.0}, "In 5s": {"electrons_per_atom": 1.3, "centre_eV": -5.59, "lower_mark_eV": -8.2, "upper_mark_eV": -1.6}, "In 5p": {"electrons_per_atom": 2.3, "centre_eV": -2.75, "lower_mark_eV": -6.7, "upper_mark_eV": -0.4}, "Sn 5s": {"electrons_per_atom": 1.5, "centre_eV": -7.49, "lower_mark_eV": -9.3, "upper_mark_eV": -2.3}, "Sn 5p": {"electrons_per_atom": 3.0, "centre_eV": -2.93, "lower_mark_eV": -6.1, "upper_mark_eV": -0.5}}, "states_at_the_fermi_level_per_eV_per_atom": 0.39, "mean_states_per_eV_per_atom_in_ranges_from_the_fermi_level": {"−1.5 to 0 eV": 0.46, "−0.3 to 0 eV": 0.45, "0 to 0.3 eV": 0.35, "0 to 1.5 eV": 0.33}, "shares_at_the_fermi_level_percent": {"In 5p": 37, "Sr 4d": 22, "Pt 5d": 12, "Sn 5p": 12, "In 5s": 6, "Sn 5s": 2, "the rest": 9}, "states_at_the_fermi_level_per_eV_per_atom_of_its_element": {"Sr 4d": 0.35, "Pt 5d": 0.19, "In 5s": 0.06, "In 5p": 0.38, "Sn 5s": 0.054, "Sn 5p": 0.37}}, "structure": {"cell": {"a": 11.297, "b": 4.491, "c": 7.772, "beta": 90.4}, "sites": [["Sr", "2a", 0, 0, 0], ["Sr", "2a", 0.1237, 0, 0.4996], ["Pt", "2a", 0.2785, 0, 0.9935], ["Pt", "2a", 0.8442, 0, 0.5024], ["In", "2a", 0.4079, 0, 0.3008], ["In", "2a", 0.4127, 0, 0.6946], ["In", "2a", 0.714, 0, 0.1963], ["Sn", "2a", 0.7144, 0, 0.8024]], "relaxed_in": "r²SCAN", "starting_structure": "a calculated one from the Open Quantum Materials Database"}, "ground_state": {"method": "r²SCAN", "program": "our DFT code", "energy_above_hull_meV_per_atom": 1, "magnetic_order": "none"}, "notes_on_the_results": {"notes": ["Within 1.5 eV of the Fermi level the density of states, per eV and atom and averaged over about 0.1 eV, is highest (0.59) at −1.15 eV. Within 1.5 eV of the Fermi level it is lowest (0.28) at +0.90 eV."]}, "run_times": {"this_property": ["Our DFT code, r²SCAN single point with density of states, 2 runs (8 atoms, 405 k-points, 2,304-point k-mesh for the density of states): 72 s each on 16 vCPUs (AMD EPYC).", "Of these, the runs added for the analysis of the shells (methods run: r²SCAN) used 19 vCPU-minutes.", "Of these, the runs added for the analysis of the Fermi level (methods run: r²SCAN) used 19 vCPU-minutes.", "A calculation may also rest on runs that weren't added for it."]}}